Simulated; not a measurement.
{"molecule": "MnBr(CO)5", "what": "The cross section and rate for the ionisation of bromopentacarbonylmanganese by electrons, with its polarisability, in the gas", "formula": "C5BrMnO5", "ligands": {"CO": "carbonyl"}, "about": "Each species is calculated as one molecule in vacuum, in its lowest form found. Molecules are chosen to fill series, and some have never been made.", "series": ["The ions of Mn(CO)5X, in the gas", "The ions of MnBr(CO)ₙ, in the gas"], "method": {"structure": "The lowest form found of the neutral, a singlet, from starts that the learned potential OrbMol-v2 proposed. It was relaxed in ωB97X-D3(BJ), in PySCF.", "cross_section": "The binary-encounter-Bethe (BEB) model of Kim and Rudd (Phys. Rev. A 50, 3954), a formula with no fitted constant, on the binding and kinetic energies of Hartree–Fock orbitals from PySCF 2.15.1. Those are in def2-TZVP. The level with the largest share (55%) of the orbital that ωB97X-D3(BJ)'s ion lacks is moved to ωB97M-V's vertical ionisation energy, as is any that lies above that, and the others keep Hartree–Fock's energies, which are often too deep. The rates depend strongly on those levels, so they're rougher than the peak. It's the total over all the ions that a collision gives, but leaves out excitation followed by autoionisation. Orbitals of like energies are listed together. Atoms beyond Ne have that basis uncontracted, and SBKJC core potentials, after Huo and Kim (Chem. Phys. Lett. 319, 576). Ionisation from those cores is left out.", "on_G₀W₀'s_levels": "The same sum, on ωB97X-D3(BJ)'s orbitals in that basis, with their binding energies from PySCF's G₀W₀ (density-fitted, by analytic continuation), and with no level moved. Each estimates a band of the photoelectron spectrum, without spin–orbit coupling, though beyond about 20 eV a real band often breaks up into satellites. Levels that DFT puts deeper than 40 eV only keep DFT's energies, and are marked so. A level's make-up is Löwdin's, in the free atoms' orbitals.", "dipole_and_polarisability": "ωB97M-V without its VV10 term, in PySCF, with all electrons in x2c-TZVPPall and diffuse functions. The polarisability is the electronic part alone, from the dipole in small static fields."}, "checks_against_measurements": ["On 1 measured peak cross section of a transition metal's compound, BEB on Hartree–Fock's levels is off by 0.30 Å² (2.0%), but that is too few to judge. BEB on G₀W₀'s levels is off by 9.7%.", "The rates, and the cross sections away from the peak, aren't checked.", "On 23 measured first photoelectron bands of transition metals' compounds (mostly closed shells), G₀W₀ is off by a mean of 0.25 eV (2.6%) and at most 0.7 eV, which passes the limit of 5% that was set beforehand. Their deeper levels aren't checked.", "On 16 measured polarisabilities (of hydrides, halides, three metallocenes and OsO4), ωB97M-V is off by a mean of 0.31 Å³ (3.6%), which passes the limit of 6% that was set beforehand, as do its trends. It had no case like this one, so this counts as unchecked."], "doubts": ["Some of these results are doubtful; see the notes after them."], "vertical_ionisation_energy_eV": {"ωB97M-V": 8.68, "PBE0-D3(BJ)": 8.65, "r²SCAN-D4": 8.72, "B2GP-PLYP-D3(BJ)": 9.53}, "Hartree–Fock_orbitals_[binding_eV,kinetic_eV,electrons]": [[9.8, 32.1, 4], [10.9, 23.8, 2], [11.8, 122.5, 2], [12.4, 120.2, 4, "moved to the ionisation energy"], [17.3, 55.5, 8], [18.1, 54.9, 8], [18.7, 51.4, 12], [20.4, 54.1, 2], [22.7, 71.2, 8], [23.7, 54.4, 2], [26.3, 14.4, 2], [42.1, 78.1, 10], [68.2, 93.1, 6], [105.9, 50.9, 2], [310.4, 436.1, 10], [563.0, 794.4, 10]], "BEB_cross_section_Å²": {"10 eV": 0.241, "12 eV": 1.25, "15 eV": 2.9, "20 eV": 5.58, "30 eV": 11.5, "50 eV": 17.3, "70 eV": 19.3, "100 eV": 19.7, "200 eV": 16.9, "500 eV": 10.6, "1000 eV": 6.63}, "its_peak": {"eV": 92, "Å²": 19.7}, "BEB_rate_coefficient_for_Maxwellian_electrons_m³_per_s": {"kT = 2 eV": {"value": 5.7e-16, "with_the_methods'_highest_and_lowest_ionisation_energies": [4.8e-16, 5.8e-16]}, "kT = 3 eV": {"value": 4e-15, "with_the_methods'_highest_and_lowest_ionisation_energies": [3.6e-15, 4e-15]}, "kT = 5 eV": {"value": 2.3e-14, "with_the_methods'_highest_and_lowest_ionisation_energies": [2.2e-14, 2.3e-14]}, "kT = 10 eV": {"value": 1.2e-13, "with_the_methods'_highest_and_lowest_ionisation_energies": [1.1e-13, 1.2e-13]}}, "on_G₀W₀'s_levels": {"G₀W₀_levels_[binding_eV,kinetic_eV,electrons,make-up]": [[8.8, 52.9, 4, "74% Br 4p, 21% Mn 3d"], [9.4, 119.9, 2, "72% Mn 3d, 20% O 2p"], [9.9, 94.5, 4, "55% Mn 3d, 21% Br 4p"], [10.5, 30.7, 2, "77% Br 4p"], [15.0, 55.1, 4, "34% O 2p, 34% C 2s"], [15.3, 64.0, 2, "29% C 2s, 26% O 2p"], [15.4, 67.5, 2, "30% Mn 3d, 29% C 2s"], [16.5, 56.2, 8, "70% O 2p, 27% C 2p"], [17.0, 52.4, 12, "58% O 2p, 34% C 2p"], [17.6, 59.5, 2, "52% O 2p"], [19.6, 71.3, 8, "55% O 2p, 20% O 2s"], [20.3, 51.1, 2, "30% C 2s, 21% O 2p"], [22.6, 14.2, 2, "88% Br 4s"], [35.7, 79.3, 10, "57% O 2s"], [59.1, 93.0, 6, "98% Mn 3p", "DFT's"], [91.8, 50.7, 2, "94% Mn 3s", "DFT's"], [283.8, 435.3, 10, "99% C 1s", "DFT's"], [526.1, 793.7, 10, "100% O 1s", "DFT's"]], "BEB_cross_section_Å²": {"10 eV": 0.351, "12 eV": 1.44, "15 eV": 3.02, "20 eV": 6.65, "30 eV": 13.5, "50 eV": 19.9, "70 eV": 22.0, "100 eV": 22.4, "200 eV": 19.1, "500 eV": 11.9, "1000 eV": 7.4}, "its_peak": {"eV": 90, "Å²": 22.5}, "BEB_rate_coefficient_for_Maxwellian_electrons_m³_per_s": {"kT = 2 eV": 6.6e-16, "kT = 3 eV": 4.5e-15, "kT = 5 eV": 2.7e-14, "kT = 10 eV": 1.4e-13}, "agreement": "Its first level, at 8.82 eV, is 1% above ωB97M-V's vertical ionisation energy without its spin–orbit shift. Its peak is 14% above that on Hartree–Fock's levels, and its rate at kT = 3 eV is 14% above theirs."}, "in_ωB97M-V": {"dipole_moment_D": 3.63, "mean_polarisability_Å³": 18.2}, "atoms_in_ωB97X-D3(BJ)_Å": "Mn 0.000 0.000 0.000; Br -1.713 -1.746 -0.442; C 1.096 -0.987 -1.170; O 1.728 -1.604 -1.874; C 1.256 1.280 0.318; O 2.042 2.079 0.513; C -1.292 0.781 1.124; O -2.088 1.224 1.792; C 0.551 -1.101 1.424; O 0.856 -1.783 2.271; C -0.752 0.901 -1.473; O -1.227 1.416 -2.359", "notes_on_the_results": {"doubts": ["The double hybrid lies 0.81 eV outside the other functionals' range for the vertical ionisation energy. Either side may be wrong, as where one determinant describes a species badly."]}, "run_times": ["ωB97X-D3(BJ) relaxations of a neutral species, with its vibrations, and its single points in four functionals and with spin–orbit coupling, and its ions at that structure, its Hartree–Fock orbitals and its dipole in small fields, in PySCF (12 atoms): 2,623 s on 16 vCPUs (AMD EPYC).", "ωB97X-D3(BJ) single points of a neutral and its cation, with the neutral's Hartree–Fock orbitals and G0W0 levels, in PySCF (12 atoms): 515 s on 16 vCPUs (AMD EPYC)."]}